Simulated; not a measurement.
{"material": "amorphous Si₅₀B₂₂Y₁₈Al₁₀ oxide", "nominal_atomic_percent": {"Al": 3.64, "B": 8.0, "O": 63.64, "Si": 18.18, "Y": 6.55}, "how_its_cells_were_made": "The learned potential PET-MAD-S 1.6 cooled 6 melts of about 99 atoms (starting temperature 4100 to 4400 K) at 110 to 120 K/ps, with its pressure corrected to DFT's, to 45% of their starting temperature, and then to 300 K in a few ps. VASP, in r²SCAN+rVV10 without spin, then relaxed each glass's atoms and volume at 0 K. Springs kept the hot anions from pairing. So fast a quench leaves more disorder than a real glass has, and the composition may really crystallise or unmix.", "cell": "Number 4 of 6. One cell's values scatter about the glass's.", "atoms_in_the_cell": {"Al": 3, "B": 8, "O": 63, "Si": 18, "Y": 7}, "structure": {"method": "A learned potential's quench, last relaxed in r²SCAN+rVV10 by our DFT code.", "cubic_cell_side_angstrom": 10.973, "positions_angstrom": {"Al": [[1.18, 5.07, 6.39], [6.73, 9.68, 8.73], [3.82, 6.48, 5.51]], "B": [[2.95, 2.14, 3.92], [9.2, 2.02, 10.63], [1.07, 10.46, 0.81], [4.38, 1.79, 5.91], [0.05, 3.59, 0.58], [6.59, 1.75, 5.12], [0.01, 6.75, 8.4], [4.29, 0.19, 8.73]], "O": [[4.84, 10.65, 1.3], [3.75, 3.37, 3.85], [7.73, 1.1, 4.87], [2.36, 10.28, 1.25], [8.9, 0.99, 2.62], [6.38, 2.55, 0.91], [5.08, 4.91, 8.54], [0.18, 7.97, 8.97], [10.73, 4.91, 0.79], [5.8, 4.56, 2.6], [10.81, 9.72, 6.87], [2.9, 5.32, 6.42], [3.97, 3.58, 0.79], [8.78, 2.46, 9.42], [6.35, 3.1, 4.74], [1.56, 2.49, 3.95], [7.42, 5.72, 9.03], [6.04, 5.07, 0.15], [7.93, 8.21, 8.31], [5.38, 8.18, 4.28], [1.33, 3.1, 0.49], [3.6, 9.8, 3.54], [5.22, 7.14, 9.69], [4.44, 2.82, 6.77], [0.72, 9.87, 10.61], [8.76, 0.77, 0.09], [4.1, 7.7, 1.88], [0.99, 0.86, 8.49], [7.05, 6.62, 6.24], [5.55, 1.02, 5.62], [9.72, 6.24, 8.35], [10.89, 8.17, 4.65], [3.3, 1.35, 2.76], [4.24, 1.31, 9.5], [10.06, 2.31, 4.68], [6.98, 7.79, 1.68], [2.64, 8.04, 9.92], [1.03, 6.02, 7.92], [3.3, 1.4, 5.19], [8.97, 9.53, 1.37], [9.99, 2.71, 0.48], [9.01, 6.5, 3.72], [0.56, 7.46, 0.53], [4.0, 7.69, 6.8], [0.03, 5.64, 5.29], [5.03, 10.09, 9.25], [9.86, 10.59, 4.53], [8.7, 7.45, 10.66], [1.0, 3.32, 6.49], [6.33, 9.28, 6.97], [2.98, 7.3, 4.25], [3.7, 0.12, 7.52], [6.96, 9.42, 10.57], [7.27, 0.41, 8.71], [2.66, 4.17, 9.48], [8.59, 8.7, 5.76], [0.82, 0.86, 5.94], [7.47, 2.66, 7.22], [0.57, 6.34, 2.85], [2.27, 5.53, 0.83], [0.13, 0.16, 1.52], [9.52, 0.92, 7.39], [5.19, 5.36, 4.92]], "Si": [[9.19, 1.04, 4.21], [2.59, 4.09, 0.13], [8.51, 6.9, 9.17], [5.92, 5.7, 9.66], [3.99, 8.17, 3.37], [7.91, 8.54, 0.63], [9.48, 0.09, 1.42], [0.63, 2.3, 5.23], [7.43, 8.09, 6.67], [8.25, 1.6, 8.12], [0.8, 6.07, 1.3], [1.09, 8.34, 10.25], [5.53, 3.87, 1.09], [10.56, 6.64, 4.12], [3.53, 10.86, 2.25], [5.16, 4.01, 4.0], [0.08, 0.34, 7.3], [10.08, 9.29, 5.47]], "Y": [[6.09, 0.78, 10.81], [6.95, 6.73, 3.55], [6.32, 4.39, 6.85], [4.5, 8.67, 0.09], [3.27, 6.36, 8.45], [4.39, 9.68, 5.93], [2.6, 2.3, 8.11]]}}, "density": {"method": "The volume that VASP's r²SCAN+rVV10 gave after the learned potential's quench.", "known_error": "It was 4% from the measured density (root mean square) in 45 oxide glasses and dense films.", "g_per_cm3": 2.89}, "thermal_conductivity": {"method": "Calculated by the harmonic theory of Allen and Feldman, in r²SCAN+rVV10 without spin, by our plane-wave PAW DFT code. That relaxed the cell's atoms again at its volume, to 0.003 eV/Å, and found its force constants by perturbation theory, at 500 eV and Γ. They were interpolated to 4×4×4 wavevectors, with the long-ranged forces of the Born charges. A mode's diffusivity sums its couplings to the others by the heat flux, and we gave that sum's delta function a Gaussian's standard deviation of 1.5 meV, which is four spacings of the lower half of the modes. The modes have Bose–Einstein statistics, and the structure is frozen at every temperature. Anharmonicity, the long free paths of sound waves, any electrons' heat and a film's interfaces are left out.", "known_error": "It usually reads low, and it failed its check on films. For about 55 bulk oxide glasses at room temperature, it gave a median 0.8 of the measured value, and 0.65 to 1.1 for eight in ten. About a quarter of those were measured as diffusivities, which we multiplied by our own heat capacities. For 19 oxide and nitride films the median was 0.8 too, but that range was 0.5 to 1.6, and it predicted the changes between one laboratory's films no better than assuming none. In–Zn and In–Ga–Zn oxides read 0.45 to 0.75, and no oxide of Hf or Zr could be checked. Other temperatures are nearly unchecked, and the cold values can be much lower still, as Si₃N₄'s was at 100 K.", "cautions": ["Some of these results are doubtful; see the notes after them."], "at_300_k_w_per_m_k": 0.752, "along_x_y_and_z_at_300_k_w_per_m_k": [0.711, 0.749, 0.796], "by_temperature_w_per_m_k": {"100 K": 0.405, "150 K": 0.539, "200 K": 0.633, "250 K": 0.701, "300 K": 0.752, "400 K": 0.822, "500 K": 0.867, "600 K": 0.896}, "notes_on_the_results": {"cautions": ["In this cell, some interpolated modes away from Γ are imaginary, and are left out."]}}, "dielectric_response": {"method": "Perturbation theory in r²SCAN+rVV10 by our DFT code, on a shifted 2×2×2 mesh, with the ions' part from the harmonic modes at Γ. One soft mode can dominate that part in a cell.", "known_error": "These weren't themselves checked against measurements. In 356 oxide cells both constants were a median 2% above those of a method in VASP, whose static constant erred by about 25% against measured oxides. That one was 1.6 to 1.8 times too high for five of nine films with much La or Zr, and only 0.4 to 0.6 of the four highest measured constants, those of Nb₂O₅, SrTa₂O₆, LaLuO₃ and a bismuth borate.", "electronic_dielectric_constant": 2.55, "static_dielectric_constant": 7.29, "mean_born_charges_e": {"Al": 2.67, "B": 2.27, "O": -1.74, "Si": 3.25, "Y": 3.58}}, "run_times": ["r²SCAN+rVV10 relaxation, perturbation theory with a field and Allen–Feldman sums in our DFT code (99 atoms): 415 s on 16 vCPUs (AMD EPYC)."]}